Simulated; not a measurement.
{"formula": "Cs2ScInI6", "space_group": "Fm-3m", "property": "band gap", "method": {"name": "HSE06, without phonons or spin–orbit coupling, but for the values that name the coupling", "program": "dft", "known_error": "In our tests on 31 oxides and halides of Zn, Cd, Ga, In, Ge, Sn or Sb, HSE06's gap was nearly always narrower than the measured one, by 0.55 eV on average."}, "notes": ["The change that spin–orbit coupling makes to the gap is from HSE06 made self-consistent with it."], "values": {"band_gap_eV": 2.55, "gap_type": "direct", "valence_top_at": "L", "conduction_bottom_at": "L", "least_direct_gap_eV": 2.55, "band_gap_with_spin_orbit_eV": 2.49, "least_direct_gap_with_spin_orbit_eV": 2.49}, "structure": {"cell": {"a": 12.206}, "sites": [["Cs", "8c", 0.25, 0.25, 0.25], ["Sc", "4a", 0, 0, 0], ["In", "4b", 0.5, 0.5, 0.5], ["I", "24e", 0.2355, 0, 0]], "relaxed_in": "r²SCAN+rVV10", "starting_structure": "a calculated one from the Materials Project"}, "ground_state": {"method": "r²SCAN+rVV10", "program": "dft", "energy_above_hull_meV_per_atom": 46, "band_gap_eV": 1.87, "band_gap_with_spin_orbit_eV": 1.8, "magnetic_order": "none"}, "run_times": {"this_property": ["HSE06 single point with band energies (10 atoms, 3×3×3 k-mesh, bands at 4 k-points): 17 s on 16 vCPUs (Intel Xeon).", "HSE06 single point (10 atoms, 2×2×2 k-mesh): 4 s on 16 vCPUs (Intel Xeon).", "HSE06+SOC single point (10 atoms, 2×2×2 k-mesh): 32 s on 16 vCPUs (AMD EPYC).", "Together these used 14 vCPU-minutes."]}}